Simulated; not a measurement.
{"formula": "MgMn3Pt12", "space_group": "P4/mmm", "property": "magnetocrystalline anisotropy and orbital moments", "method": {"name": "r²SCAN with spin–orbit coupling, in the projected form, by second variation, summed by tetrahedra", "program": "dft", "known_error": "On 20 ferromagnetic metals in our tests, given their measured structures and orders, it had the measured easy direction for 16 and the anisotropy constant within a factor of two for 10, but another order can reverse its sign. r²SCAN has no unique form for spins that can tilt. On 60 random magnets with small cells, in the DFT code but with smearing, older PAW data and coarser k-meshes, the spin–orbit part in its multicollinear form, which we trust less, differed from the projected form's by a median of 21%, and had the other sign for 6. In the projected form, second variation came within 10% of self-consistent runs for 56 of the 58 of those that had both."}, "notes": ["With so heavy an element, second variation can be a third off a self-consistent result.", "The anisotropy is for 0 K, and includes the dipolar energy. We haven't tested the orbital moments against measurements.", "An element's sites are numbered as they come in the structure.", "The remaining notes are on the crystal's structure and ground state.", "r²SCAN can give a metal moments that are too large, or that the real one lacks, and can choose the wrong order."], "values": {"anisotropy_constant_MJ_per_m3": -0.49, "anisotropy_energy_meV_per_magnetic_atom": -0.24, "easy_plane_at_right_angles_to": "c", "direction_is_clear_of_the_k_point_error": true, "field_that_turns_it_out_of_the_plane_T": 1.8, "spin_magnetisation_T": 0.68, "orbital_moments_μB": {"spins along c": {"Mn1": 0.022, "Mn2": 0.021, "Pt1": 0.002, "Pt2": 0.032, "Pt3": 0.016, "Pt4": 0.007, "Pt5": 0.024}, "spins along a": {"Mn1": 0.021, "Mn2": 0.023, "Pt1": 0.006, "Pt2": 0.032, "Pt3": 0.01, "Pt4": 0.006, "Pt5": 0.026}}}, "structure": {"cell": {"a": 3.911, "c": 15.679}, "sites": [["Mg", "1a", 0, 0, 0], ["Mn", "1b", 0, 0, 0.5], ["Mn", "2g", 0, 0, 0.2505], ["Pt", "1c", 0.5, 0.5, 0], ["Pt", "1d", 0.5, 0.5, 0.5], ["Pt", "2h", 0.5, 0.5, 0.2505], ["Pt", "4i", 0, 0.5, 0.1263], ["Pt", "4i", 0, 0.5, 0.3754]], "relaxed_in": "r²SCAN", "starting_structure": "a calculated one from the Alexandria database"}, "ground_state": {"method": "r²SCAN", "program": "dft", "energy_above_hull_meV_per_atom": 0, "magnetic_order": "ferromagnetic"}, "notes_on_the_results": {"notes": ["Spin–orbit coupling is added to the collinear state by second variation. In r²SCAN the spin moments within atomic spheres are Mn1 4.06, Mn2 4.07, Pt2 0.26, Pt3 0.18, Pt4 0.10, Pt5 0.23 μB.", "The spins lie in the plane at right angles to c. Along c they cost 0.244 meV per magnetic atom more, so K = −0.49 MJ/m³, to within about 0.12 from the k-points and how they are summed.", "In meV per magnetic atom, the energy along a less that along c is made of −0.238 from spin–orbit coupling in second variation with smearing, +0.025 from removing the smearing and −0.031 from the dipolar fields between the atoms (without a sample's shape). Half the change in each element's spin–orbit energy is Mg +0.000, Mn +0.037, Pt −0.153. That splits what two elements cause together equally between them, and would add up to the first part if second order were exact. Here the shares add up to −0.116, which is far from it, so they are at best a rough guide to which element causes the anisotropy.", "Orbital moments are means over a site's atoms, projected on orthogonalised (Löwdin) atomic orbitals, in second variation, and positive where parallel to the atom's spin.", "As a magnet it has no easy axis, and so no magnetic hardness.", "The dipolar part is summed over the spin density of the run without spin–orbit coupling. It leaves out each atom's field on itself, taking an atom to be all the points that lie nearest to it.", "In its projected form, r²SCAN sees the spin density only along the direction that is being tested, so a tilt of the spins away from that direction has no exchange field.", "By the DFT code's own check, second variation's spin–orbit part may be off even in sign, through terms of higher order in the coupling or too coarse a k-mesh.", "The finest k-mesh has 5,400 points. The directions' energies are summed on it by tetrahedra, which have no smearing but converge more slowly with the k-mesh. The density, the spin and orbital moments and the elements' shares have a Gaussian smearing of 0.1 eV. The PAW data and the cutoff, of 627 eV, are the defaults of the DFT code."]}, "run_times": {"this_property": ["r²SCAN single point (16 atoms, 200 k-points, spin-polarised): 2.5 min on 8 vCPUs (Intel Xeon).", "NumPy and SciPy, dipolar sum over the spin density: 9 s on 8 vCPUs (Intel Xeon).", "r²SCAN single point with force-theorem magnetic anisotropy, continued from the converged state, 2 runs (16 atoms, 200 k-points, spin-polarised): 6.4 min (1,600-point k-mesh for the non-self-consistent bands) and 12 min (5,400-point k-mesh for the non-self-consistent bands) on 8 vCPUs (Intel Xeon).", "Together these used 2.8 vCPU-hours."]}}